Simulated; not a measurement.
{"formula": "MgZrZnIn", "space_group": "Pmmm", "property": "surface energy and work function", "of": {"face": "(0 1 0)", "terminations": ["MgIn, with ZrZn at 2.16 Å beneath it as cut", "ZrZn, with MgIn at 2.16 Å beneath it as cut"]}, "method": {"name": "r²SCAN on a slab", "program": "dft", "known_error": "In our r²SCAN tests, work functions were 0.2 eV too low on average and up to 0.7 (37 faces of 16 crystals), and five elements' mean surface energies within 21% of measurement; compounds' are untested."}, "notes": ["The surface stress is rough: in our test on one face of a metal, it went from 0.8 to 1.9 N/m with the mesh and the thickness.", "The cut breaks 11.0 Mg–Zn (3.01 Å), 11.0 Mg–Zr (3.06 Å), 11.0 Zn–In (3.06 Å) and 11.0 Zr–In (3.01 Å) bonds per nm², for the two new faces together.", "The slab's two sides differ, so its energy and stress are their means, and any pair of numbers is in the order of the terminations.", "The slab is bare and stoichiometric. A learned potential (PET-OMat) chose its cut and starting positions, from which r²SCAN relaxed it, with its middle held. A reconstruction may have been missed, and no other thickness was tried."], "values": {"mean_surface_energy_J_per_m2": 1.48, "work_function_eV": [3.88, 3.8], "mean_tensile_surface_stress_averaged_over_directions_N_per_m": 1.6, "outer_atoms_move_out_from_slab_middle_A": [{"Mg": 0.06, "In": -0.04}, {"Zr": 0.01, "Zn": -0.08}]}, "structure": {"cell": {"a": 4.175, "b": 4.326, "c": 4.336}, "sites": [["Mg", "1a", 0, 0, 0], ["Zr", "1g", 0, 0.5, 0.5], ["Zn", "1f", 0.5, 0.5, 0], ["In", "1d", 0.5, 0, 0.5]], "relaxed_in": "r²SCAN", "starting_structure": "a calculated one from the Alexandria database", "slab": {"atoms": 16, "thickness_A": 17.3, "surface_cell": {"a": 4.17, "b": 4.34, "gamma": 90.0}}}, "ground_state": {"method": "r²SCAN", "program": "dft", "energy_above_hull_meV_per_atom": 24, "magnetic_order": "none"}, "run_times": {"this_property": ["The learned potential PET-OMat, first guess at the structure, which DFT may not use (4 atoms): 8 s on 4 vCPUs (Intel Xeon).", "The learned potential PET-OMat, screening and relaxations of candidate slabs, 3 runs (at most 112 atoms): from 18 s (1 face) to 92 s (12 faces) on 16 vCPUs, summing to 2.3 min.", "r²SCAN relaxation in a fixed cell, 3 runs (16 atoms, 81 k-points, cell with vacuum, 4 steps): 20 to 40 s each on 16 vCPUs, summing to 81 s.", "r²SCAN single point, 3 runs (16 atoms, 169 k-points, cell with vacuum): 20 to 24 s each on 16 vCPUs (AMD EPYC), summing to 65 s.", "r²SCAN single point, 3 runs (4 atoms): from 18 s (2,535 k-points) to 22 s (2,704 k-points) on 4 vCPUs, summing to 59 s.", "Together these used 80 vCPU-minutes.", "These runs were for 3 cuts of its faces together."]}}